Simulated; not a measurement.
{"formula": "Sc4AuSnO", "space_group": "Cmcm", "property": "orbital make-up of the electronic states", "method": {"name": "r²SCAN, with Löwdin's projections of the states", "program": "our DFT code", "known_error": "In our tests on 61 crystals, our DFT code and VASP agreed within 0.05 eV on a centre and 1 point on a share nine times in ten, but another choice of orbitals often changes a share by 10 to 60% of itself, and typically moves a centre by 0.1 eV, or by 0.3 for an early metal's d and 0.7 for a metal's p."}, "notes": ["Our DFT code projects the states on free atoms' orbitals, made orthogonal by Löwdin's method, and our own script averages over energy, so counts and shares are approximate.", "A shell's centre is the mean energy of the middle 80% of its filled states, over all its element's atoms, and its marks are the means around their 10% and 90% points. Its count includes its share of the bonds, so a formally empty shell has one too.", "What a shell has below the lowest energy that is counted, as in the 2s bands of N, O and F, is left out, so its count can be short.", "Energies are from the Fermi level, and states are counted down to −12 eV, or −17 for Sn 5s. A shell may have gaps between its marks, so its centre is a mean and needn't be a level. Weight in a distant band can pull a mark far out, and the centre too.", "Densities of states are of both spins, and are converged to about 5%, except beside narrow peaks and in dips. Those at the Fermi level are averaged over about 0.1 eV, so beside a steep edge they take in its tail.", "The rest of the states lies in shells that aren't named, such as most elements' outer s, or in no orbital, as between the atoms. Most metals' empty p shells aren't projected on, so their neighbours' counts and shares take in part of that weight.", "The d shell of Sc is wide enough to take in part of the neighbours' states, so its weight in the filled states and at the Fermi level can be too high.", "These states are calculated without spin–orbit coupling, which would split Au 5d and Sn 5p."], "values": {"filled_shells": {"Sc 3d": {"electrons_per_atom": 1.8, "centre_eV": -2.03, "lower_mark_eV": -6.4, "upper_mark_eV": -0.2}, "Au 5d": {"electrons_per_atom": 9.5, "centre_eV": -4.97, "lower_mark_eV": -5.3, "upper_mark_eV": -4.7}, "Sn 5s": {"electrons_per_atom": 1.4, "centre_eV": -7.86, "lower_mark_eV": -8.4, "upper_mark_eV": -5.4}, "Sn 5p": {"electrons_per_atom": 3.5, "centre_eV": -2.29, "lower_mark_eV": -3.9, "upper_mark_eV": -1.3}, "O 2p": {"electrons_per_atom": 4.9, "centre_eV": -6.49, "lower_mark_eV": -7.2, "upper_mark_eV": -5.4}}, "states_at_the_fermi_level_per_eV_per_atom": 0.6, "mean_states_per_eV_per_atom_in_ranges_from_the_fermi_level": {"−1.5 to 0 eV": 0.5, "−0.3 to 0 eV": 0.63, "0 to 0.3 eV": 0.39, "0 to 1.5 eV": 0.79}, "shares_at_the_fermi_level_percent": {"Sc 3d": 77, "Sn 5p": 2, "Au 5d": 1, "the rest": 19}, "states_at_the_fermi_level_per_eV_per_atom_of_its_element": {"Sc 3d": 0.82, "Au 5d": 0.058, "Sn 5s": 0.003, "Sn 5p": 0.093, "O 2p": 0.016}}, "structure": {"cell": {"a": 6.065, "b": 14.763, "c": 6.067}, "sites": [["Sc", "4c", 0, 0.067, 0.25], ["Sc", "4c", 0, 0.4108, 0.25], ["Sc", "8d", 0.25, 0.25, 0], ["Au", "4c", 0, 0.8813, 0.25], ["Sn", "4c", 0, 0.6076, 0.25], ["O", "4c", 0, 0.2555, 0.25]], "relaxed_in": "r²SCAN", "starting_structure": "a calculated one from the Alexandria database"}, "ground_state": {"method": "r²SCAN", "program": "our DFT code", "energy_above_hull_meV_per_atom": 77, "magnetic_order": "none"}, "notes_on_the_results": {"notes": ["Within 1.5 eV of the Fermi level the density of states, per eV and atom and averaged over about 0.1 eV, is highest (1.37) at the upper end of that range. Within 1.5 eV of the Fermi level it is lowest (0.048) at −1.15 eV."]}, "run_times": {"this_property": ["Our DFT code, r²SCAN single point with density of states, 2 runs (14 atoms, 1,584-point k-mesh for the density of states, spin-polarised): 2.7 min (294 k-points) and 4.0 min (900 k-points) on 16 vCPUs."]}}